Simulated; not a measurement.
{"property": "capture of carriers at a defect's level", "host": "diamond", "formula": "C", "space_group": "Fd-3m", "defect": "Sn on a site of C next to an interstitial H", "symbol": "Sn_C–H_i", "level": "(0/-1)", "series": ["Capture at the levels of Sn_C–H_i in diamond", "Capture at the (0/-1) level of Sn_C in diamond, alone and with a neighbouring defect", "Capture at the (0/-1) level of H_i in diamond, alone and with a neighbouring defect"], "method": "Every value is calculated by DFT, and not measured, in our plane-wave PAW DFT code. Each is under its method's name: the screened hybrid HSE06; DD-r²SCAN, which is r²SCAN with a share of 1/ε∞ = 0.173 of unscreened exact exchange; the middle-range hybrid HISS; or plain r²SCAN, whose gap is too narrow. The cell has 216 sites, on r²SCAN's lattice, with a shifted 2×2×2 k-mesh and smooth cutoffs centred on 480 eV (HSE06 and HISS) and 510 eV (DD-r²SCAN and r²SCAN). Each charge's start came from a search of many sites, shapes and spins in r²SCAN and HSE06, on an earlier build. HSE06 relaxed those starts. To find two states that a downhill path joins, one charge's structure is then given the other charge and relaxed. Each method relaxed both states at those spins, and followed each along the line through the minima, with closed shells kept unpolarised. Lower electronic states were searched for at both minima's structures, and not at the other points. The points take a looser SCF tolerance than the default, which moved a test's energy by under 0.2 meV. Where the carrier leaves its orbital on the defect, the difference of the two curves is extended as a straight line. Levels have Kumagai and Oba's correction (Phys. Rev. B 89, 195205), and count from that method's own band edges. Cross-sections follow Alkauskas, Yan and Van de Walle (Phys. Rev. B 90, 075202), on each method's anharmonic curves. All take HSE06's electron–phonon coupling with the bands within 26 meV of the edge, uncorrected for the cell's charge, and a point charge's Sommerfeld factor at HSE06's harmonic mean mass. That analysis is by our own code. There is no spin–orbit coupling, dispersion term, vibrational entropy or narrowing of the gap by vibrations.", "lab_check": {"result": "This kind missed most of the marks that were set before it was compared with measurements. Only its levels passed. The figures are HSE06's, mostly for Si, Ge and GaN, and no gate oxide or silicon nitride was checked.", "levels": "Passed in HSE06 and DD-r²SCAN, and missed in the other two. 55 of 57 were found, and missed by 0.13 eV on average (10% of the gap), and by up to 0.67. DD-r²SCAN's missed by 0.13, HISS's by 0.18 and r²SCAN's by 0.28. Differences within a host missed by 0.14 eV, which is 90% of their mean size, though those over 0.2 eV had the right sign in 93% of pairs. The only three in oxides (Ga₂O₃ and ZnO) were all about 0.4 eV too shallow (34 to 71% of their depth). HSE06's gaps of GaN and AlN are 8% too narrow, and the other hybrids' 5 to 16% too wide. Oxides' gaps may be further off.", "relaxation_energies": "Missed. 20 were too large by 0.17 eV on average (53% of the measured mean), as an offset and not a factor, and the other hybrids' were larger still. In GaN about 0.07 eV of that comes from how the measured ones are defined. Changes within a host were good to 28%, and those over 0.1 eV had the right sign in 96% of pairs. Ten phonon energies were 37% too low, largely as they leave out the ions beyond the cell.", "light": "Missed. All 16 energies were too low, by 0.45 eV on average (17%; DD-r²SCAN's missed by 12% and HISS's by 11%) and by up to 1.3 in ZnO, though changes over 0.2 eV within a host all had the right sign. Ten widths in GaN were within 11% on average, but their order was unreliable.", "cross_sections": "Missed badly. 30 of 44 got a value. The 16 that release under three times their relaxation energy were off by a median factor of 10, and by up to 10⁵. The other 14 were off by a median factor of about 6,000, and by up to 10¹⁰ or more, nearly all too low, as were all 7 at attractive centres.", "barriers": "Missed. The cross-sections' own had a value for only 11, which missed by 0.02 eV on average, or as much as their size. Of the 16 classical barriers on the curves, 8 were under 0.1 eV, and the rest were 0.12 to 2.3 eV. So a high barrier or a small cross-section here doesn't show that the real capture is slow."}, "known_error": "A random sample, of 69 levels of 25 defects, was repeated in HSE06 in a cell about twice as large, at one k-point. In gaps over 2 eV the levels moved by 0.3% of the gap on average, the relaxation energies by 1.5% of their mean and the barriers by 5% of theirs. In narrower gaps those were 1.3%, 7% and 27%, the last mostly in a few cases. Cross-sections typically moved under twofold, but at worst by over 10⁵ (in Ge). By the later, fuller set of those repeats, about one in nine distances between the minima, and one in seven Huang–Rhys factors, moved by 10% or more. Searching 26 crossings in all coordinates changed their barriers by about 20% of their mean, and lowered 5 by over 0.1 eV. In a small cell, VASP's HSE06 repeated 172 sums of the two relaxation energies to 0.3% of their mean in the wider gaps, and to 0.5% in the narrower. In one more it ended in another electronic state, and was 55% higher. A barrier that rests on an extended curve is rough. Searching 61 defects again, with three times the random moves, found a lower state at 7 of their 183 stable charges (4%).", "definitions": "Q is the mass-weighted distance along the straight line from the higher charge's minimum (x = 0) to the lower's (x = 1). A charge's relaxation energy is its energy at the other's structure above its own minimum. Its phonon energy is from the cell's curvature along Q about that minimum, and its Huang–Rhys factor counts the phonons in its relaxation. A barrier on the curves is the least classical energy at which the two states meet, with the carrier at its band's edge. Tunnelling or a crossing off the line can make a real activation energy far lower, and a repulsive centre's field adds to it. Marcus's is (released − λ)²/4λ, for the mean relaxation energy λ, where the two are within twofold. A capture is inverted if it releases more than the final charge's relaxation energy. Light's energies are vertical ones, between the level and that band's edge. They're given where they lie in the gap and both charges keep the carrier on the defect, and don't show that it glows. A width is at half height, for a Gaussian. It takes one vibration along the line for all those in the cell, and so is narrower than they would give wherever soft and stiff ones both take part. A cross-section is for direct capture by many phonons alone, into one final structure, and is the coefficient over √(3kT/m), with the density-of-states mass. It leaves out capture through excited or hydrogen-like states, other vibrations, Auger capture and light, so a real one can be far larger. The carrier is taken to be in its band, though many oxides trap holes by themselves. A host's atom between the sites, with an empty site beside it, has sometimes just swung aside by about 1 Å, with its bonds whole. A small v is a vacancy.", "band_gap_eV": {"HSE06": 5.3, "DD-r²SCAN": 5.59, "HISS": 6.02, "r²SCAN": 4.36}, "level_above_valence_band_eV": {"HSE06": 3.77, "DD-r²SCAN": 3.98, "HISS": 4.29, "r²SCAN": 3.24}, "distance_between_the_minima_u½Å": {"HSE06": 0.9, "DD-r²SCAN": 0.85, "HISS": 0.93, "r²SCAN": 0.78}, "longest_move_of_an_atom_Å": {"HSE06": 0.2, "DD-r²SCAN": 0.21, "HISS": 0.2, "r²SCAN": 0.21}, "states": [{"charge": 0, "net_spin_μB": 1, "structure_in_HSE06": "One H lies between the sites, with 1 C at 1.02 Å. One Sn lies on a 4-fold site of C, with 4 C at 1.87 to 1.92 Å and 1 H at 2.40 Å. Those two atoms are 2.40 Å apart. Of the host's other atoms, these have drawn apart: C–C from 1.54 to 2.23 Å.", "relaxation_energy_eV": {"HSE06": 0.3, "DD-r²SCAN": 0.3, "HISS": 0.33, "r²SCAN": 0.26}, "phonon_energy_meV": {"HSE06": 55, "DD-r²SCAN": 59, "HISS": 56, "r²SCAN": 59}, "Huang_Rhys_factor": {"HSE06": 5.4, "DD-r²SCAN": 5.2, "HISS": 5.8, "r²SCAN": 4.4}}, {"charge": -1, "net_spin_μB": 0, "structure_in_HSE06": "One H lies between the sites, with 1 C at 1.05 Å. One Sn lies on a 4-fold site of C, with 6 C at 1.86 to 2.57 Å and 1 H at 2.15 Å. Those two atoms are 2.15 Å apart. Of the host's other atoms, these have drawn apart: C–C from 1.54 to 2.34 Å.", "relaxation_energy_eV": {"HSE06": 0.34, "DD-r²SCAN": 0.35, "HISS": 0.36, "r²SCAN": 0.31}, "phonon_energy_meV": {"HSE06": 64, "DD-r²SCAN": 68, "HISS": 63, "r²SCAN": 71}, "Huang_Rhys_factor": {"HSE06": 5.4, "DD-r²SCAN": 5.1, "HISS": 5.7, "r²SCAN": 4.4}}], "electron_capture": {"reaction": "Sn_C–H_i(0) + e⁻ → Sn_C–H_i(-1)", "centre": "neutral", "energy_released_eV": {"HSE06": 1.52, "DD-r²SCAN": 1.6, "HISS": 1.73, "r²SCAN": 1.12}, "barrier_rests_on_an_extended_curve_in": "HSE06 and r²SCAN", "barrier_on_the_curves_eV": {"DD-r²SCAN": "not found, as too few points count", "HISS": "not found, as too few points count"}, "Marcus's_barrier_eV": {"HSE06": 1.13, "DD-r²SCAN": 1.25, "HISS": 1.39, "r²SCAN": 0.61}, "emitted_light_eV": {"HSE06": 1.18, "DD-r²SCAN": 1.25, "HISS": 1.37, "r²SCAN": 0.81}, "its_width_at_0_K_eV": {"HSE06": 0.33, "DD-r²SCAN": 0.34, "HISS": 0.34, "r²SCAN": 0.33}, "absorbed_light_that_frees_the_carrier_eV": {"HSE06": 1.82, "DD-r²SCAN": 1.91, "HISS": 2.06, "r²SCAN": 1.38}, "doubts_on_the_cross_section": "In HSE06 the capture releases over three times its relaxation energy, where one vibration gives far too little, and other routes usually take over.", "direct_multiphonon_cross_section_at_300_K_cm²": {"HSE06": 1.6e-23, "r²SCAN": 1.9e-19}, "in_HSE06": {"coupling_eV_per_u½Å": 0.032, "coupling_taken_at": "Sn_C–H_i(-1)", "Sommerfeld_factor_at_300_K": 1.0, "coefficient_at_300_K_cm³_per_s": 2.8e-16, "cross_section_cm²": {"150 K": 5.2e-24, "450 K": 8.9e-23}, "its_activation_energy_near_300_K_eV": 0.08}}, "hole_capture": {"reaction": "Sn_C–H_i(-1) + h⁺ → Sn_C–H_i(0)", "centre": "attractive", "energy_released_eV": {"HSE06": 3.77, "DD-r²SCAN": 3.98, "HISS": 4.29, "r²SCAN": 3.24}, "barrier_rests_on_an_extended_curve_in": "HSE06, DD-r²SCAN, HISS and r²SCAN", "barrier_on_the_curves_eV": {"HSE06": "over 2.5", "DD-r²SCAN": "over 2.5", "HISS": "over 2.5", "r²SCAN": "over 2.5"}, "Marcus's_barrier_eV": {"HSE06": "over 2.5", "DD-r²SCAN": "over 2.5", "HISS": "over 2.5", "r²SCAN": "over 2.5"}, "emitted_light_eV": {"HSE06": 3.47, "DD-r²SCAN": 3.68, "HISS": 3.96, "r²SCAN": 2.98}, "its_width_at_0_K_eV": {"HSE06": 0.29, "DD-r²SCAN": 0.3, "HISS": 0.31, "r²SCAN": 0.28}, "absorbed_light_that_frees_the_carrier_eV": {"HSE06": 4.12, "DD-r²SCAN": 4.33, "HISS": 4.65, "r²SCAN": 3.55}, "doubts_on_the_cross_section": "In HSE06 the capture releases over three times its relaxation energy, where one vibration gives far too little, and other routes usually take over. An attractive centre often captures much faster through its hydrogen-like states.", "direct_multiphonon_cross_section_at_300_K_cm²": {"HSE06": "under 1e-24", "DD-r²SCAN": "under 1e-24", "HISS": "under 1e-24", "r²SCAN": "under 1e-24"}, "in_HSE06": {"coupling_eV_per_u½Å": 0.052, "coupling_taken_at": "Sn_C–H_i(0)", "Sommerfeld_factor_at_300_K": 16.0}}, "agreement_between_methods": {"the_level_lies": {"in the gap's upper half": "HSE06, DD-r²SCAN, HISS and r²SCAN"}, "the_lower_barrier_on_the_curves_is": {"the electron's": "HSE06 and r²SCAN"}, "the_electron's_capture_is": {"inverted": "HSE06, DD-r²SCAN, HISS and r²SCAN"}, "the_hole's_capture_is": {"inverted": "HSE06, DD-r²SCAN, HISS and r²SCAN"}, "range_of_λ_among_the_hybrids_as_percent_of_its_mean": 7}, "atoms_in_HSE06": {"orbital_that_takes_the_carrier": "By Löwdin's projections at x = 0.5 and one k-point, which can make like atoms differ, it has 55% on C2 (mostly p) and 16% on C1 (mostly p), and 5% on the half of the atoms that is furthest from the defect.", "bonds_and_near_distances_that_change_most_Å_from_0_to_-1": ["C2–H1 1.384 → 1.342", "C1–C7 1.439 → 1.413", "C1–C8 1.439 → 1.413", "C6–Sn1 1.917 → 1.943", "C1–H1 1.023 → 1.045", "C9–C10 1.526 → 1.508"], "columns": "atom | place at x = 0, in Å from the defect's middle | move to x = 1, in Å | moments at x = 0 and 1, in μB", "nearest_atoms": ["Sn1 | 0.77 -0.50 0.77 | -0.04 0.02 -0.04 | 0.02 0.00", "H1 | -0.77 0.50 -0.77 | 0.11 -0.13 0.11 | 0.04 0.00", "C1 | -0.10 0.90 -0.10 | 0.03 0.10 0.03 | 0.13 0.00", "C2 | -1.15 -0.78 -1.15 | 0.01 -0.02 0.01 | 0.46 0.00", "C3 | -1.89 0.34 -1.89 | 0.03 -0.02 0.03 | 0.02 0.00", "C4 | 1.91 -1.59 -0.26 | -0.01 0.00 0.00 | 0.00 0.00", "C5 | -0.26 -1.59 1.91 | 0.00 0.00 -0.01 | 0.00 0.00", "C6 | 1.90 0.57 1.90 | -0.01 -0.01 -0.01 | 0.00 0.00", "C7 | -0.97 1.46 0.89 | 0.01 0.03 0.01 | 0.01 0.00", "C8 | 0.89 1.46 -0.97 | 0.01 0.03 0.01 | 0.01 0.00", "C9 | -1.88 -1.46 -0.06 | 0.00 -0.02 -0.02 | 0.03 0.00", "C10 | -2.77 -2.33 -0.95 | -0.01 -0.01 0.01 | 0.03 0.00"]}, "curves_in_HSE06": {"columns": "x | Q in u½Å | the cell's energy in eV above its own minimum, of Sn_C–H_i(0) | of Sn_C–H_i(-1). Brackets mark a point that the curve leaves out, as one charge's electrons are changing their state there or before it, and a dash one that wasn't obtained.", "points": ["-2.73 | -2.47 | 2.547 | (4.049)", "-1.38 | -1.24 | 0.623 | 1.774", "-0.69 | -0.62 | 0.147 | 0.922", "0.00 | 0.00 | 0.000 | 0.343", "0.25 | 0.23 | 0.018 | 0.199", "0.50 | 0.45 | 0.073 | 0.091", "0.75 | 0.68 | 0.166 | 0.024", "1.00 | 0.90 | 0.299 | 0.000", "1.61 | 1.46 | 0.812 | 0.162", "2.16 | 1.95 | 1.517 | 0.626", "2.69 | 2.43 | (2.429) | 1.421", "3.23 | 2.92 | (3.583) | 2.629"]}, "host_crystal": {"primitive_cell_Å": ["0.0000 1.7799 -1.7799", "-1.7799 -1.7799 0.0000", "0.0000 1.7799 1.7799"], "supercell_matrix": [[-3, 0, 3], [-3, 0, -3], [-3, -6, -3]], "nearest_image_Å": 10.7, "means_over_directions_in_r²SCAN": {"optical_permittivity": 5.78, "static_permittivity": 5.78}, "masses_of_one_band_and_valley_in_HSE06": {"electron": {"density_of_states": 0.48, "harmonic_mean": 0.37}, "hole": {"density_of_states": 0.61, "harmonic_mean": 0.33}}}, "notes_on_the_results": {"notes_with_values_in_HSE06_unless_they_name_another_method": ["In the search for starts this pair at 0 and -1 lay above its separated parts at every Fermi level, so there it isn't bound, and would last only while they can't move."]}, "run_times": ["HSE06 relaxation and search for lower electronic states in our DFT code, 3 runs (217 atoms): 29 to 39 s each on one H100.", "HSE06 in our DFT code: both charges' relaxations, the points of both curves, and the searches for lower electronic states (217 atoms): 225 s on one H100.", "HSE06 relaxation of the perfect supercell, and band edges in the primitive cell, in our DFT code (216 atoms): 11 s on one H200.", "HSE06 electron–phonon couplings with the band edges in our DFT code (217 atoms): 139 s on one H100.", "DD-r²SCAN in our DFT code: both charges' relaxations, the points of both curves, and the searches for lower electronic states (217 atoms): 282 s on one H100.", "DD-r²SCAN relaxation of the perfect supercell, and band edges in the primitive cell, in our DFT code (216 atoms): 16 s on one H200.", "HISS in our DFT code: both charges' relaxations, the points of both curves, and the searches for lower electronic states (217 atoms): 356 s on one H100.", "HISS relaxation of the perfect supercell, and band edges in the primitive cell, in our DFT code (216 atoms): 32 s on one H200.", "r²SCAN in our DFT code: both charges' relaxations, the points of both curves, and the searches for lower electronic states (217 atoms): 1,302 s on 32 vCPUs (Intel Xeon 6975P-C).", "r²SCAN relaxation of the perfect supercell, and band edges in the primitive cell, in our DFT code (216 atoms): 22 s on 32 vCPUs (AMD EPYC)."]}